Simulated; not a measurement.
{"formula": "CuUI6", "space_group": "C2", "property": "band gap", "method": {"name": "HSE06, without phonons or spin–orbit coupling", "program": "dft", "known_error": "We have no test on such magnets, and in our tests on four magnetic dioxides of actinides HSE06 missed the measured gap by 0.3 eV on average."}, "notes": ["Whether the gap is direct is judged in the zone of the magnetic cell, which is twice as large as the crystal's primitive cell and folds its bands.", "Spin–orbit coupling, which is left out, splits a partly filled f shell, and may change this gap markedly.", "The remaining notes are on the crystal's structure and ground state.", "A partly filled 5f shell has several states in r²SCAN, and a calculation can end in one that is up to 0.1 eV per atom above the lowest, with another gap and another ranking of the magnetic orders.", "The ground state's moments on uranium are the spins alone, without the orbital moments that spin–orbit coupling brings. The real moments on uranium, and their order, may be quite different, or they may vanish.", "r²SCAN puts the filled 5f levels of uranium too high and the empty ones too low, so the real gap may be much wider than r²SCAN's, as it was by 1.5 to 2 eV in our tests of three dioxides.", "r²SCAN+rVV10 can choose the wrong magnetic order, or give one to a crystal that really has none."], "caution": "The crystal's structure or ground state is in some doubt; see the notes after the results.", "structure": {"cell": {"a": 7.166, "b": 12.93, "c": 6.827, "beta": 99.39}, "sites": [["Cu", "2a", 0, 0, 0], ["U", "2b", 0, 0.0817, 0.5], ["I", "4c", 0.1972, 0.9142, 0.7557], ["I", "4c", 0.2084, 0.2417, 0.7376], ["I", "4c", 0.2117, 0.5824, 0.759]], "relaxed_in": "r²SCAN+rVV10", "starting_structure": "a calculated one, made by putting other elements into a structure from the Materials Project or the Crystallography Open Database and relaxing it with the learned potential PET-OMat"}, "values": {"band_gap_eV": 1.38, "gap_type": "direct", "least_direct_gap_eV": 1.38, "band_gap_with_spin_orbit_eV": null}, "ground_state": {"method": "r²SCAN+rVV10", "program": "dft", "energy_above_hull_meV_per_atom": 0, "band_gap_eV": 0.68, "band_gap_with_spin_orbit_eV": 0.66, "magnetic_order": "antiferromagnetic"}, "notes_on_the_results": {"notes": ["HSE06 with spin–orbit coupling isn't set up here for magnets. The change that the coupling makes in r²SCAN+rVV10 would leave a gap of 1.36 eV, but what it does to this partly filled shell there needn't hold in HSE06.", "The remaining notes are on the crystal's structure and ground state.", "The ground state's band edges weren't searched for again with spin–orbit coupling, so its gap with that may be too wide."]}, "run_times": {"this_property": ["HSE06 single point with band energies, 2 runs (16 atoms, 12 k-points, bands at 8 k-points, spin-polarised): 15 to 22 min each on 32 vCPUs (Intel Xeon).", "PBEsol+U single point, with its SCF unconverged, 3 runs (16 atoms, 4 k-points, spin-polarised): 97 s to 2.7 min each on 4 vCPUs (Intel Xeon), summing to 7.0 min.", "PBEsol+U single point, 6 runs (16 atoms, 4 k-points, spin-polarised): 37 s to 16 min each on 4 vCPUs (Intel Xeon), summing to 38 min.", "PBEsol+U search for the lowest filling of the orbitals (16 atoms, 4 k-points, spin-polarised, light settings): 4.0 min on 4 vCPUs (Intel Xeon).", "Together these used 23 vCPU-hours."]}}